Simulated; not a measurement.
{"formula": "CaSnAs", "space_group": "P4/nmm", "property": "Bader charges", "method": {"name": "r²SCAN+rVV10, with Bader's analysis of the density", "program": "our DFT code", "known_error": "In our tests on over 100 crystals, our DFT code's and VASP's mean charges of an element differed by 0.01 e in the median, and by about 0.3 e at most, in perchlorates, where our DFT code's match a calculation with all the electrons."}, "notes": ["A Bader charge is not an oxidation state: in a salt it's usually smaller, and in an alloy it also counts how the atoms share the space.", "Our own script averages the atoms' charges, and gives any maximum of the density on a bond between two like atoms of a non-metal or metalloid to those atoms.", "Electrons between the atoms, as in an electride, count as an atom's unless the density has a maximum there.", "The values leave out spin–orbit coupling."], "structure": {"origin_choice": 2, "cell": {"a": 4.235, "c": 8.944}, "sites": [["Ca", "2c", 0.25, 0.25, 0.1628], ["Sn", "2c", 0.25, 0.25, 0.5456], ["As", "2c", 0.25, 0.25, 0.8313]], "relaxed_in": "r²SCAN+rVV10", "starting_structure": "a calculated one, made by putting other elements into a structure from the Materials Project or the Crystallography Open Database and relaxing it with the learned potential PET-OMat"}, "values": {"mean_charges_e": {"Ca": 1.44, "Sn": 0.05, "As": -1.5}, "mean_basin_volumes_Å3": {"Ca": 14.5, "Sn": 29.1, "As": 36.6}}, "ground_state": {"method": "r²SCAN+rVV10", "program": "our DFT code", "energy_above_hull_meV_per_atom": 0, "magnetic_order": "none"}, "run_times": {"this_property": ["Our DFT code, r²SCAN+rVV10 single point with Bader charges (6 atoms, 576 k-points): 19 s on 4 vCPUs (AMD EPYC)."]}}